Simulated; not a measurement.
{"formula": "CsSbCl6", "space_group": "C2/c", "property": "Mössbauer parameters", "of": {"nucleus": "121Sb"}, "method": {"name": "r²SCAN+rVV10", "program": "dft", "known_error": "In our tests its isomer shifts missed 16 measured ones by 0.5 mm/s on average, and its quadrupole couplings missed 83 measured ones of various elements, three of them Sb's, by 10% in the median."}, "notes": ["The parameters are for atoms at rest. Velocities are for the γ ray of 37.13 keV. The coupling is eQVzz, for the ground level's tabulated quadrupole moment Q of −543 mb (Stone, IAEA, INDC(NDS)-0833, 2021).", "The isomer shift is against InSb, from the density at the nucleus by a straight line that is fitted to the measured shifts of 16 sites. In our tests that line put InSb itself at +0.47 mm/s, and not at zero. How well it ranks similar crystals hasn't been tested.", "Spin–orbit coupling is left out, which can move the gradients at and beside Sb. In our tests it moved some heavy elements' by next to nothing, and Bi's in Bi₂Se₃ by over half.", "The remaining notes are on the crystal's structure and ground state.", "The gap of a halide in r²SCAN+rVV10 is typically 25 to 35% too narrow, by our tests."], "caution": "The crystal's structure or ground state is in some doubt; see the notes after the results.", "structure": {"cell": {"a": 12.176, "b": 6.334, "c": 12.263, "beta": 101.98}, "sites": [["Cs", "4e", 0, 0.1126, 0.25], ["Sb", "4c", 0.25, 0.25, 0], ["Cl", "8f", 0.0767, 0.3857, 0.8935], ["Cl", "8f", 0.1528, 0.058, 0.5402], ["Cl", "8f", 0.2142, 0.4186, 0.1638]], "relaxed_in": "r²SCAN+rVV10", "starting_structure": "a calculated one from the Materials Project"}, "values": {"sites": {"Sb": {"isomer_shift_mm_per_s": 4.72, "quadrupole_coupling_mm_per_s": 0.58, "Vzz_1e21_V_per_m2": -1.32, "asymmetry": 0.7, "Vzz_axis": "towards a neighbouring Cl"}}}, "ground_state": {"method": "r²SCAN+rVV10", "program": "dft", "energy_above_hull_meV_per_atom": 0, "magnetic_order": "none"}, "notes_on_the_results": {"notes": ["By Löwdin's projections, Sb's valence shell holds 1.27 s and 2.17 p electrons, of which the p orbital along the axis of Vzz holds 0.72 electrons, and the two across it 0.72 each on average. These counts move charge from anions to cations, so they compare only between sites with like neighbours, and to about 0.03 electron. In our tests an imbalance of under 0.2 electron followed the gradient poorly. In a few test crystals an s electron was worth about −19 mm/s of shift, and a p electron +1.", "The remaining notes are on the crystal's structure and ground state.", "Learned potentials relaxed some other structures of this formula and put them higher, and DFT didn't calculate them, so one may still be lower."]}, "run_times": {"this_property": ["r²SCAN+rVV10 single point with electric field gradients (16 atoms, 80 k-points): 17 s on 16 vCPUs (Intel Xeon).", "r²SCAN+rVV10 single point (16 atoms, 80 k-points): 8 s on 16 vCPUs (AMD EPYC).", "Together these used 6.7 vCPU-minutes."]}}